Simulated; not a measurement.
{"material": "Pt₂Te₃ on O-terminated diamond(110)", "family": "contacts to diamond", "design": {"semiconductor": "diamond", "face": "(110)", "contact": "Pt2Te3", "termination": "O"}, "name": "Pt₂Te₃ on O-terminated diamond(110)", "semiconductor": "diamond", "semiconductor_face": "(110)", "contact": "Pt2Te3", "contact_structure": "relaxed from COD 8104023", "contact_space_group": "R-3m", "spin": "none, so any magnetic order is left out", "terminating_element": "O", "segregated_element": null, "method": "Periodic cells of alternating semiconductor and contact, each with two interfaces and its own orientation of the contact, which takes the strain. The learned potential PET-MAD chose each cell's endings and arrangement. Our DFT code then relaxed all but the semiconductor's middle in r²SCAN (PAW, 480 eV). A barrier joins r²SCAN's Fermi level to the bulk's HSE06 band edges through the electrostatic potential in that middle, with spin–orbit coupling in the valence edge. It and the interface energy are means of the cell's two interfaces. The interface energy is against the bulk semiconductor and the strained contact, whose strain energy is the learned potential's, at the chemical potentials given, which are in the middle of any range that is left free, and against the pure element for any added atoms. That with no reservoir has each cell at the potentials that favour it least, of those that the two crystals allow. A relaxation has settled once its forces are under 0.12 eV/Å and the next step promises under 0.03 eV, or once they are under 0.35 eV/Å and two steps have gained under 0.03 eV.", "check_against_measurements": {"summary": "This method failed its comparison with measurements on such contacts. Against published hole barriers of 38 contacts on bare or terminated diamond, it was 0.62 eV off (root mean square), and 0.31 eV too high on average. The difference between two contacts or terminations was 0.66 eV off, which ties with the 0.67 eV of predicting none. Compounds and interface energies are unchecked. That comparison came before terminated faces were made to keep their order, and a rerun of most of those cases was no better. The calculated gap is 5.30 eV, against a measured 5.47 (as quoted by Baumann and Nemanich, Journal of Applied Physics 83, 2072, 1998). So these values are this method's, and aren't known to be a real contact's.", "properties": {}}, "notes": ["with one cell, the barrier is that of the arrangement found, and another search could give a different one", "every interface is clean and at 0 K; the search lets the outer 3 to 4 Å of each crystal mix, which for a reactive metal can take up most or all of the contact, as that may be only 11 Å thick", "the search is short and can miss the lowest arrangement, and the barriers have no image lowering or band bending", "the k-mesh is shifted to leave out the zone's centre, so states at a band's very edge aren't sampled; a negative barrier means that the Fermi level lies in the band, and its size is rough", "VASP supplied the band edges' small steps from the k-mesh to the true extrema, and the spin–orbit shift", "each face has one terminating atom for each of its outer atoms, and the search favoured arrangements that keep that layer on it under the contact"], "electron_barrier_eV": 3.04, "hole_barrier_eV": 2.26, "hse06_band_gap_eV": 5.3, "interface_energy_J_per_m2": 2.26, "interface_energy_with_no_reservoir_J_per_m2": 2.26, "values_are": "means over the cells", "cells_without_a_result": 0, "barrier_standard_error_eV": 0.86, "barrier_standard_error_is": "from the difference between a cell's two interfaces", "chemical_potentials_against_the_elements_eV": {"C": 0.0, "Pt": -0.53, "Te": -0.35}, "cells": [{"contact_face": "(0001)", "contact_strains_percent": [2.3, -6.1], "area_angstrom2": 53.8, "formula": "C180O24Pt16Te24", "electron_barrier_eV": 3.04, "hole_barrier_eV": 2.26, "interface_energy_J_per_m2": 2.26, "rough_electron_barriers_at_the_semiconductors_upper_and_lower_faces_from_the_field_in_its_middle_eV": [3.9, 2.19], "k_mesh": [4, 4, 1], "largest_force_eV_per_angstrom": 0.176, "relaxation_settled": true, "thickest_mixed_layer_angstrom": 0.0, "contact_atoms": 40, "contact_atoms_over_3.6_angstrom_from_the_semiconductors": 40, "structure_from_the_learned_potential": {"lattice_angstrom": [[0.0, 7.121, 0.0], [-7.553, 0.0, 0.0], [0.005, 1.925, 41.988]], "species": ["Te", "Te", "Te", "Te", "Pt", "Pt", "Pt", "Pt", "Te", "Te", "Te", "Te", "O", "O", "O", "O", "O", "O", "O", "O", "O", "O", "O", "O", "C", "C", "C", "C", "C", "C", "C", "C", "C", "C", "C", "C", "C", "C", "C", "C", "C", "C", "C", "C", "C", "C", "C", "C", "C", "C", "C", "C", "C", "C", "C", "C", "C", "C", "C", "C", "C", "C", "C", "C", "C", "C", "C", "C", "C", "C", "C", "C", "C", "C", "C", "C", "C", "C", "C", "C", "C", "C", "C", "C", "C", "C", "C", "C", "C", "C", "C", "C", "C", "C", "C", "C", "C", "C", "C", "C", "C", "C", "C", "C", "C", "C", "C", "C", "C", "C", "C", "C", "C", "C", "C", "C", "C", "C", "C", "C", "C", "C", "C", "C", "C", "C", "C", "C", "C", "C", "C", "C", "C", "C", "C", "C", "C", "C", "C", "C", "C", "C", "C", "C", "C", "C", "C", "C", "C", "C", "C", "C", "C", "C", "C", "C", "C", "C", "C", "C", "C", "C", "C", "C", "C", "C", "C", "C", "C", "C", "C", "C", "C", "C", "C", "C", "C", "C", "C", "C", "C", "C", "C", "C", "C", "C", "C", "C", "C", "C", "C", "C", "C", "C", "C", "C", "C", "C", "C", "C", "C", "C", "C", "C", "O", "O", "O", "O", "O", "O", "O", "O", "O", "O", "O", "O", "Te", "Te", "Te", "Te", "Pt", "Pt", "Pt", "Pt", "Te", "Te", "Te", "Te", "Te", "Te", "Te", "Te", "Pt", "Pt", "Pt", "Pt", "Pt", "Pt", "Pt", "Pt", "Te", "Te", "Te", "Te"], "cartesian_positions_angstrom": [[-6.594, 1.922, -15.542], [-2.817, 1.924, -15.542], [-4.705, 5.485, -15.542], [-0.928, 5.483, -15.542], [-0.927, 0.66, -14.12], [-6.59, 4.221, -14.12], [-4.704, 0.664, -14.118], [-2.815, 4.225, -14.119], [-6.592, 6.516, -12.676], [-2.816, 6.519, -12.673], [-0.926, 2.955, -12.676], [-4.702, 2.958, -12.673], [-5.997, 5.126, -9.396], [-0.302, 6.443, -9.404], [-3.484, 5.124, -9.395], [-6.602, 1.562, -9.405], [-4.073, 1.56, -9.401], [-7.261, 2.879, -9.4], [-2.227, 2.884, -9.4], [-1.561, 1.572, -9.398], [-5.325, 6.436, -9.402], [-0.959, 5.127, -9.4], [-2.814, 6.436, -9.386], [-4.744, 2.873, -9.385], [-6.105, 4.44, -8.152], [-3.589, 4.44, -8.152], [-0.189, 0.001, -8.153], [-6.483, 0.882, -8.157], [-7.364, 3.561, -8.152], [-1.068, 4.443, -8.155], [-5.221, 0.002, -8.154], [-2.326, 3.564, -8.152], [-4.847, 3.559, -8.144], [-1.447, 0.885, -8.153], [-3.963, 0.884, -8.153], [-2.704, 0.005, -8.147], [-6.267, 5.341, -6.92], [-3.746, 5.341, -6.921], [-0.024, 6.227, -6.919], [-5.009, 2.667, -6.911], [-1.23, 5.343, -6.923], [-2.541, 6.228, -6.917], [-1.287, 1.783, -6.919], [-7.527, 2.665, -6.918], [-2.494, 2.668, -6.919], [-5.058, 6.225, -6.921], [-3.803, 1.782, -6.921], [-6.318, 1.781, -6.923], [-7.551, -0.001, -5.662], [-3.776, 4.45, -5.661], [-5.037, -0.002, -5.663], [-5.034, 3.562, -5.658], [-7.556, 3.559, -5.661], [-6.294, 0.888, -5.663], [-2.52, 3.561, -5.662], [-1.255, 0.888, -5.66], [-6.296, 4.445, -5.66], [-2.515, 7.125, -5.662], [-1.259, 4.45, -5.664], [-3.778, 0.888, -5.662], [-3.777, 5.341, -4.406], [-5.035, 6.229, -4.406], [-7.551, 6.228, -4.406], [-1.258, 1.781, -4.406], [-6.293, 5.34, -4.405], [0.0, 2.67, -4.405], [-2.518, 2.669, -4.406], [-5.035, 2.671, -4.404], [-2.519, 6.233, -4.407], [-6.293, 1.78, -4.407], [-1.26, 5.342, -4.404], [-3.777, 1.78, -4.404], [0.0, 0.0, -3.147], [-1.259, 4.451, -3.147], [0.0, 3.561, -3.147], [-1.259, 0.89, -3.147], [-5.036, 0.0, -3.147], [-6.294, 4.451, -3.147], [-5.036, 3.561, -3.147], [-6.294, 0.89, -3.147], [-2.518, 0.0, -3.147], [-3.777, 4.451, -3.147], [-2.518, 3.561, -3.147], [-3.777, 0.89, -3.147], [-6.294, 1.78, -1.888], [0.0, 6.231, -1.888], [-6.294, 5.341, -1.888], [0.0, 2.67, -1.888], [-3.777, 1.78, -1.888], [-5.036, 6.231, -1.888], [-3.777, 5.341, -1.888], [-5.036, 2.67, -1.888], [-1.259, 1.78, -1.888], [-2.518, 6.231, -1.888], [-1.259, 5.341, -1.888], [-2.518, 2.67, -1.888], [-5.036, 3.561, -0.629], [-6.294, 0.89, -0.629], [-5.036, 0.0, -0.629], [-6.294, 4.451, -0.629], [-2.518, 3.561, -0.629], [-3.777, 0.89, -0.629], [-2.518, 0.0, -0.629], [-3.777, 4.451, -0.629], [0.0, 3.561, -0.629], [-1.259, 0.89, -0.629], [0.0, 0.0, -0.629], [-1.259, 4.451, -0.629], [-3.777, 5.341, 0.629], [-5.036, 2.67, 0.629], [-3.777, 1.78, 0.629], [-5.036, 6.231, 0.629], [-1.259, 5.341, 0.629], [-2.518, 2.67, 0.629], [-1.259, 1.78, 0.629], [-2.518, 6.231, 0.629], [-6.294, 5.341, 0.629], [-7.553, 2.67, 0.629], [-6.294, 1.78, 0.629], [-7.553, 6.231, 0.629], [-2.518, 0.0, 1.888], [-3.777, 4.451, 1.888], [-2.518, 3.561, 1.888], [-3.777, 0.89, 1.888], [0.0, 0.0, 1.888], [-1.259, 4.451, 1.888], [0.0, 3.561, 1.888], [-1.259, 0.89, 1.888], [-5.036, 0.0, 1.888], [-6.294, 4.451, 1.888], [-5.036, 3.561, 1.888], [-6.294, 0.89, 1.888], [-1.259, 1.78, 3.147], [-2.518, 6.231, 3.147], [-1.259, 5.341, 3.147], [-2.518, 2.67, 3.147], [-6.294, 1.78, 3.147], [-7.553, 6.231, 3.147], [-6.294, 5.341, 3.147], [-7.553, 2.67, 3.147], [-3.777, 1.78, 3.147], [-5.036, 6.231, 3.147], [-3.777, 5.341, 3.147], [-5.036, 2.67, 3.147], [-1.257, 4.448, 4.395], [-1.257, 0.889, 4.403], [0.006, 3.562, 4.398], [-7.552, -0.001, 4.403], [-2.518, 0.003, 4.405], [-5.033, 0.002, 4.409], [-3.777, 0.892, 4.403], [-5.031, 3.562, 4.407], [-2.517, 3.561, 4.398], [-3.775, 4.451, 4.403], [-6.293, 0.888, 4.401], [-6.287, 4.451, 4.408], [-1.257, 5.342, 5.647], [-7.544, 2.671, 5.651], [0.001, 6.231, 5.658], [-1.256, 1.784, 5.658], [-2.515, 6.229, 5.66], [-3.773, 1.778, 5.658], [-2.518, 2.672, 5.654], [-6.287, 1.777, 5.656], [-3.776, 5.341, 5.659], [-5.031, 2.667, 5.666], [-5.032, 6.229, 5.671], [-6.289, 5.344, 5.672], [-2.514, 3.569, 6.896], [-7.548, 3.565, 6.895], [-1.258, 4.45, 6.893], [-3.777, 4.457, 6.912], [-0.003, 7.118, 6.913], [-6.292, 0.882, 6.91], [-3.766, 0.892, 6.914], [-2.512, 0.001, 6.92], [-5.03, 3.56, 6.933], [-6.283, 4.452, 6.934], [-1.261, 0.89, 6.941], [-5.03, 0.004, 6.945], [-0.008, 2.647, 8.122], [-0.011, 6.217, 8.16], [-2.484, 2.668, 8.144], [-6.319, 1.77, 8.151], [-3.755, 1.787, 8.152], [-3.776, 5.369, 8.162], [-1.259, 1.795, 8.168], [-1.246, 5.318, 8.157], [-2.522, 6.221, 8.18], [-5.012, 2.635, 8.205], [-6.282, 5.372, 8.22], [-5.039, 6.252, 8.231], [-7.498, 3.511, 9.343], [-3.703, 4.478, 9.36], [-2.493, 3.569, 9.379], [-4.968, 3.616, 9.399], [-6.428, 0.916, 9.401], [-6.243, 4.385, 9.408], [-3.742, 0.97, 9.402], [-1.167, 4.414, 9.407], [-0.038, 7.018, 9.427], [-2.634, 7.057, 9.452], [-5.097, 0.177, 9.638], [-1.323, 0.589, 9.836], [-0.031, 2.716, 10.487], [-7.4, 6.116, 10.513], [-3.668, 1.807, 10.538], [-2.552, 2.781, 10.531], [-6.549, 1.692, 10.565], [-3.693, 5.162, 10.582], [-1.024, 5.168, 10.593], [-2.912, 6.348, 10.655], [-6.028, 4.611, 10.817], [-5.099, 3.427, 10.819], [-5.212, 6.913, 10.86], [-1.33, 0.865, 11.054], [-4.694, 5.651, 13.667], [-0.93, 5.679, 13.682], [-2.807, 2.095, 13.674], [-6.599, 2.094, 13.668], [-6.589, 4.393, 15.098], [-4.704, 0.83, 15.094], [-0.927, 0.838, 15.108], [-2.812, 4.395, 15.117], [-6.589, 6.689, 16.517], [-4.702, 3.124, 16.509], [-0.918, 3.129, 16.528], [-2.818, 6.697, 16.524], [-2.803, 1.832, 19.461], [-0.914, 5.392, 19.46], [-6.578, 1.83, 19.462], [-4.691, 5.391, 19.46], [-4.69, 0.553, 20.73], [-2.803, 4.114, 20.73], [-0.915, 0.553, 20.73], [-6.58, 4.114, 20.73], [-0.913, 2.857, 22.231], [-6.578, 6.418, 22.231], [-4.69, 2.857, 22.231], [-2.801, 6.418, 22.232], [-2.8, 1.582, 23.507], [-0.912, 5.143, 23.506], [-6.577, 1.582, 23.506], [-4.689, 5.143, 23.507]]}, "structure_relaxed_in_r2scan": {"lattice_angstrom": [[0.0, 7.121, 0.0], [-7.553, 0.0, 0.0], [0.021, 1.78, 42.162]], "species": ["Te", "Te", "Te", "Te", "Pt", "Pt", "Pt", "Pt", "Te", "Te", "Te", "Te", "O", "O", "O", "O", "O", "O", "O", "O", "O", "O", "O", "O", "C", "C", "C", "C", "C", "C", "C", "C", "C", "C", "C", "C", "C", "C", "C", "C", "C", "C", "C", "C", "C", "C", "C", "C", "C", "C", "C", "C", "C", "C", "C", "C", "C", "C", "C", "C", "C", "C", "C", "C", "C", "C", "C", "C", "C", "C", "C", "C", "C", "C", "C", "C", "C", "C", "C", "C", "C", "C", "C", "C", "C", "C", "C", "C", "C", "C", "C", "C", "C", "C", "C", "C", "C", "C", "C", "C", "C", "C", "C", "C", "C", "C", "C", "C", "C", "C", "C", "C", "C", "C", "C", "C", "C", "C", "C", "C", "C", "C", "C", "C", "C", "C", "C", "C", "C", "C", "C", "C", "C", "C", "C", "C", "C", "C", "C", "C", "C", "C", "C", "C", "C", "C", "C", "C", "C", "C", "C", "C", "C", "C", "C", "C", "C", "C", "C", "C", "C", "C", "C", "C", "C", "C", "C", "C", "C", "C", "C", "C", "C", "C", "C", "C", "C", "C", "C", "C", "C", "C", "C", "C", "C", "C", "C", "C", "C", "C", "C", "C", "C", "C", "C", "C", "C", "C", "C", "C", "C", "C", "C", "C", "O", "O", "O", "O", "O", "O", "O", "O", "O", "O", "O", "O", "Te", "Te", "Te", "Te", "Pt", "Pt", "Pt", "Pt", "Te", "Te", "Te", "Te", "Te", "Te", "Te", "Te", "Pt", "Pt", "Pt", "Pt", "Pt", "Pt", "Pt", "Pt", "Te", "Te", "Te", "Te"], "cartesian_positions_angstrom": [[-6.601, 1.882, -15.777], [-2.823, 1.881, -15.778], [-4.712, 5.442, -15.778], [-0.935, 5.443, -15.778], [-0.935, 0.636, -14.37], [-6.6, 4.196, -14.37], [-4.712, 0.635, -14.371], [-2.824, 4.196, -14.372], [-6.6, 6.504, -12.945], [-2.824, 6.504, -12.947], [-0.936, 2.944, -12.945], [-4.712, 2.943, -12.947], [-6.0, 5.128, -9.401], [-0.293, 6.444, -9.401], [-3.49, 5.129, -9.402], [-6.584, 1.57, -9.401], [-4.062, 1.57, -9.402], [-7.26, 2.884, -9.401], [-2.234, 2.879, -9.401], [-1.555, 1.566, -9.402], [-5.319, 6.439, -9.4], [-0.97, 5.129, -9.402], [-2.807, 6.439, -9.397], [-4.747, 2.879, -9.398], [-6.102, 4.448, -8.162], [-3.587, 4.449, -8.163], [-0.191, 0.002, -8.162], [-6.484, 0.886, -8.163], [-7.362, 3.563, -8.161], [-1.07, 4.448, -8.163], [-5.224, 0.0, -8.162], [-2.329, 3.561, -8.163], [-4.844, 3.561, -8.161], [-1.451, 0.888, -8.162], [-3.967, 0.889, -8.163], [-2.709, 0.001, -8.161], [-6.268, 5.342, -6.92], [-3.749, 5.343, -6.921], [-0.027, 6.229, -6.92], [-5.008, 2.668, -6.92], [-1.232, 5.342, -6.92], [-2.544, 6.229, -6.92], [-1.286, 1.782, -6.921], [-7.526, 2.668, -6.92], [-2.491, 2.668, -6.921], [-5.063, 6.227, -6.92], [-3.804, 1.782, -6.92], [-6.321, 1.782, -6.921], [-7.554, 0.001, -5.664], [-3.776, 4.45, -5.664], [-5.036, 0.0, -5.665], [-5.034, 3.561, -5.664], [-7.553, 3.562, -5.665], [-6.295, 0.889, -5.665], [-2.517, 3.562, -5.665], [-1.26, 0.89, -5.664], [-6.294, 4.449, -5.664], [-2.518, 7.122, -5.664], [-1.258, 4.45, -5.664], [-3.777, 0.89, -5.664], [-3.776, 5.341, -4.406], [-5.035, 6.231, -4.406], [-7.553, 6.231, -4.406], [-1.259, 1.78, -4.406], [-6.294, 5.341, -4.406], [-0.0, 2.671, -4.406], [-2.518, 2.671, -4.406], [-5.036, 2.67, -4.406], [-2.518, 6.232, -4.406], [-6.295, 1.78, -4.406], [-1.259, 5.342, -4.406], [-3.777, 1.781, -4.406], [0.0, 0.0, -3.147], [-1.259, 4.451, -3.147], [0.0, 3.561, -3.147], [-1.259, 0.89, -3.147], [-5.036, 0.0, -3.147], [-6.294, 4.451, -3.147], [-5.036, 3.561, -3.147], [-6.294, 0.89, -3.147], [-2.518, 0.0, -3.147], [-3.777, 4.451, -3.147], [-2.518, 3.561, -3.147], [-3.777, 0.89, -3.147], [-6.294, 1.78, -1.888], [0.0, 6.231, -1.888], [-6.294, 5.341, -1.888], [0.0, 2.67, -1.888], [-3.777, 1.78, -1.888], [-5.036, 6.231, -1.888], [-3.777, 5.341, -1.888], [-5.036, 2.67, -1.888], [-1.259, 1.78, -1.888], [-2.518, 6.231, -1.888], [-1.259, 5.341, -1.888], [-2.518, 2.67, -1.888], [-5.036, 3.561, -0.629], [-6.294, 0.89, -0.629], [-5.036, 0.0, -0.629], [-6.294, 4.451, -0.629], [-2.518, 3.561, -0.629], [-3.777, 0.89, -0.629], [-2.518, 0.0, -0.629], [-3.777, 4.451, -0.629], [0.0, 3.561, -0.629], [-1.259, 0.89, -0.629], [0.0, 0.0, -0.629], [-1.259, 4.451, -0.629], [-3.777, 5.341, 0.629], [-5.036, 2.67, 0.629], [-3.777, 1.78, 0.629], [-5.036, 6.231, 0.629], [-1.259, 5.341, 0.629], [-2.518, 2.67, 0.629], [-1.259, 1.78, 0.629], [-2.518, 6.231, 0.629], [-6.294, 5.341, 0.629], [-7.553, 2.67, 0.629], [-6.294, 1.78, 0.629], [-7.553, 6.231, 0.629], [-2.518, 0.0, 1.888], [-3.777, 4.451, 1.888], [-2.518, 3.561, 1.888], [-3.777, 0.89, 1.888], [0.0, 0.0, 1.888], [-1.259, 4.451, 1.888], [0.0, 3.561, 1.888], [-1.259, 0.89, 1.888], [-5.036, 0.0, 1.888], [-6.294, 4.451, 1.888], [-5.036, 3.561, 1.888], [-6.294, 0.89, 1.888], [-1.259, 1.78, 3.147], [-2.518, 6.231, 3.147], [-1.259, 5.341, 3.147], [-2.518, 2.67, 3.147], [-6.294, 1.78, 3.147], [-7.553, 6.231, 3.147], [-6.294, 5.341, 3.147], [-7.553, 2.67, 3.147], [-3.777, 1.78, 3.147], [-5.036, 6.231, 3.147], [-3.777, 5.341, 3.147], [-5.036, 2.67, 3.147], [-1.259, 4.451, 4.402], [-1.259, 0.89, 4.408], [0.0, 3.56, 4.403], [-7.553, 0.0, 4.404], [-2.518, -0.0, 4.407], [-5.035, -0.0, 4.41], [-3.777, 0.89, 4.405], [-5.036, 3.561, 4.41], [-2.518, 3.56, 4.402], [-3.778, 4.451, 4.405], [-6.293, 0.889, 4.405], [-6.294, 4.451, 4.41], [-1.259, 5.342, 5.657], [-7.552, 2.67, 5.657], [-0.0, 6.231, 5.66], [-1.259, 1.779, 5.669], [-2.519, 6.231, 5.666], [-3.776, 1.778, 5.661], [-2.518, 2.67, 5.658], [-6.295, 1.777, 5.663], [-3.78, 5.341, 5.664], [-5.037, 2.666, 5.67], [-5.036, 6.232, 5.676], [-6.292, 5.342, 5.674], [-2.514, 3.564, 6.905], [-7.553, 3.56, 6.907], [-1.26, 4.446, 6.904], [-3.782, 4.452, 6.919], [-0.006, 7.117, 6.917], [-6.297, 0.883, 6.922], [-3.774, 0.891, 6.92], [-2.516, 0.001, 6.928], [-5.037, 3.559, 6.937], [-6.289, 4.452, 6.939], [-1.262, 0.886, 6.946], [-5.036, 0.006, 6.949], [-0.008, 2.649, 8.139], [-0.013, 6.215, 8.156], [-2.49, 2.669, 8.151], [-6.322, 1.773, 8.166], [-3.763, 1.797, 8.152], [-3.779, 5.367, 8.162], [-1.266, 1.777, 8.206], [-1.253, 5.322, 8.161], [-2.532, 6.218, 8.178], [-5.021, 2.645, 8.21], [-6.285, 5.372, 8.218], [-5.042, 6.255, 8.232], [-7.488, 3.515, 9.358], [-3.701, 4.479, 9.362], [-2.5, 3.565, 9.382], [-4.973, 3.623, 9.409], [-6.439, 0.92, 9.425], [-6.24, 4.4, 9.402], [-3.751, 0.99, 9.405], [-1.169, 4.411, 9.413], [-0.054, 7.019, 9.419], [-2.646, 7.062, 9.437], [-5.092, 0.182, 9.642], [-1.328, 0.673, 9.736], [-0.016, 2.75, 10.513], [-7.447, 6.132, 10.509], [-3.663, 1.821, 10.54], [-2.555, 2.811, 10.547], [-6.56, 1.692, 10.583], [-3.618, 5.139, 10.604], [-1.054, 5.164, 10.593], [-2.928, 6.389, 10.645], [-6.012, 4.634, 10.812], [-5.124, 3.435, 10.837], [-5.175, 6.938, 10.875], [-1.314, 0.939, 10.982], [-4.684, 5.704, 13.756], [-0.911, 5.716, 13.766], [-2.795, 2.142, 13.758], [-6.581, 2.146, 13.762], [-6.575, 4.452, 15.192], [-4.688, 0.891, 15.184], [-0.912, 0.894, 15.193], [-2.798, 4.452, 15.192], [-6.576, 6.768, 16.587], [-4.686, 3.204, 16.58], [-0.91, 3.207, 16.591], [-2.803, 6.768, 16.586], [-2.803, 1.773, 19.47], [-0.914, 5.334, 19.47], [-6.58, 1.773, 19.471], [-4.691, 5.334, 19.47], [-4.691, 0.5, 20.72], [-2.803, 4.061, 20.719], [-0.915, 0.5, 20.72], [-6.58, 4.061, 20.719], [-0.915, 2.823, 22.22], [-6.58, 6.384, 22.22], [-4.691, 2.823, 22.218], [-2.803, 6.383, 22.22], [-2.803, 1.547, 23.462], [-0.915, 5.108, 23.463], [-6.579, 1.548, 23.462], [-4.691, 5.108, 23.463]]}}], "run_times": ["structure search with the learned potential PET-MAD (244 atoms): 1,690 s on 16 vCPUs (AMD EPYC).", "r²SCAN relaxation in our DFT code (244 atoms): 822 s on 16 vCPUs (Intel Xeon).", "r²SCAN single point in our DFT code (244 atoms): 1,874 s on 16 vCPUs (Intel Xeon)."]}